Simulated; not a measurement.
{"formula": "K2PbO3", "space_group": "Cmc2_1", "property": "lattice thermal conductivity", "of": {"temperature_K": 600}, "method": {"name": "the phonons' Boltzmann equation with three-phonon, four-phonon and isotope scattering, and wave-like tunnelling between branches, on forces from r²SCAN", "program": "The DFT code, phono3py 4.13 and FourPhonon 1.3, with our own scripts for the force constants", "known_error": "In our tests near 300 K, some in PBEsol, crystals that were too anharmonic for this method or had imaginary modes came out at 0.3 to 4 times the measured value."}, "notes": ["The crystal is taken as perfectly ordered, and any mixing of its elements on one kind of site, as in a solid solution, would usually lower the conductivity, and greatly if their masses differ widely.", "An element's sites are numbered in the order in which the structure lists them.", "Wavevectors q are in the reciprocal axes of the conventional cell.", "The vibrations are calculated without spin–orbit coupling, which can shift them with such heavy atoms.", "The remaining notes are on the crystal's structure and ground state.", "A real form can lie above another if it is made at high pressure or temperature. DFT can also misrank two forms, as r²SCAN puts rutile above anatase, and hcp Co above bcc.", "The gap in r²SCAN is typically 20 to 30% too narrow, by our tests."], "caution": "Some of these results are doubtful; see the notes after them.", "structure": {"cell": {"a": 10.632, "b": 6.966, "c": 6.007}, "sites": [["K", "8b", 0.1627, 0.1381, 0], ["Pb", "4a", 0, 0.4007, 0.4679], ["O", "4a", 0, 0.1251, 0.3581], ["O", "8b", 0.1332, 0.4656, 0.733]], "relaxed_in": "r²SCAN", "starting_structure": "a calculated one from the Materials Project"}, "values": {"conductivity_W_per_m_K": null}, "ground_state": {"method": "r²SCAN", "program": "dft", "energy_above_hull_meV_per_atom": 29, "magnetic_order": "none"}, "notes_on_the_results": {"notes": ["The conductivity isn't settled, since in displacements as large as thermal motion's at 600 K the cubic forces are 30.8% of the harmonic ones, and we trust force constants of the lattice at rest only up to 30%. The fitted force constants give no imaginary phonon.", "Its phonons' widths are on average 11.8% of their frequencies, where we trust this perturbation theory only up to 8%. Without four-phonon scattering, whose calculated rates are unsure once they are so high, the mean width would be 7.4%. The solution itself came to 0.99 W/(m K), as a mean over directions. That and the figures below may be far off, and count as no values. In our tests, crystals that were too anharmonic mostly came out at 0.4 to 0.9 times their measured conductivities, but CuI at 4 times. The force constants were fitted to the forces in 118 randomly displaced supercells, with Born charges found by perturbation theory with r²SCAN.", "By direction, the solution came to 0.81 W/(m K) along a, 0.75 along b and 1.41 along c.", "The heat capacity is 2.15 MJ/(m³ K). In displacements as large as classical thermal motion's, the cubic forces are 31% of the harmonic ones. The strongest bonds set that figure, which says little of a loosely held atom. Over all the modes, most of which carry little heat, the phonons' widths are on average 11.8% of their frequencies, and would be 7.4% without four-phonon scattering. Four-phonon collisions make 26% of the scattering of those that carry the heat.", "Half of the heat is carried by phonons below 43 cm⁻¹, and nine tenths below 378, in a spectrum that reaches 616 and whose widest gap runs from 515 to 578. Half is carried by free paths of over 3.9 nm, in modes that hold 1.5% of the heat capacity. Half is carried by phonons that are faster than 2.0 km/s, and half by those that live longer than 2.1 ps. These medians follow whichever modes still carry the heat, so more scattering can raise them.", "By frequency, in steps of 50 cm⁻¹ from zero, the shares of the heat are 58, 14, 9, 2, 1, 1, 3, 5 and 4%, with 3% above 450. By branch, counted from the lowest at each wavevector, the first 6 carry 16, 28, 23, 2, 1 and 1%, and the other 30 together 30%.", "These are the 8 modes with the largest shares of the heat on this mesh of 810 wavevectors, each with its number of equivalent wavevectors, its frequency, speed and lifetime, and their joint share: branch 3 at q = (0, 0, 1/9), ×2, 30 cm⁻¹, 4.7 km/s, 9.4 ps, 2.9%; branch 3 at q = (1/5, 0, 0), ×2, 25 cm⁻¹, 3.8 km/s, 13 ps, 2.7%; branch 2 at q = (1/5, 1/9, 1/9), ×8, 27 cm⁻¹, 2.6 km/s, 9.7 ps, 2.6%; branch 3 at q = (0, 1/9, 1/9), ×4, 34 cm⁻¹, 4.3 km/s, 5.9 ps, 2.4%; branch 2 at q = (1/5, 0, 1/9), ×4, 25 cm⁻¹, 2.9 km/s, 12 ps, 2.4%; branch 3 at q = (1/5, 1/9, 0), ×4, 30 cm⁻¹, 3.5 km/s, 7.4 ps, 2.0%; branch 3 at q = (1/5, 1/9, 1/9), ×8, 37 cm⁻¹, 3.6 km/s, 3.5 ps, 1.9%; branch 3 at q = (1/5, 0, 1/9), ×4, 33 cm⁻¹, 4.0 km/s, 4.8 ps, 1.8%. The modes nearest Γ also stand for the longer waves that the mesh misses, so their shares, and those of the lowest frequencies, depend on the mesh. The four-phonon rates are sampled at random, so the lifetime and share of a mode that is scattered mostly that way can be far off.", "It would be 27% higher without four-phonon scattering, the same with one isotope of each element, and the same by relaxation times, which treat every collision as resisting the flow. Tunnelling between modes gives 35% of it, or 0.35 W/(m K), which is left out of the shares of the heat above. Our own correction for the longest sound waves, which phono3py's mesh samples poorly, gives 7% of the conductivity. In grains of 100 nm, whose walls scatter every phonon, it is 0.92 W/(m K), or 93% as much. That includes 0.35 W/(m K) of tunnelling, which was calculated again with the walls' scattering added to the modes' widths. Of the heat in those grains, tunnelling aside, half is carried below 48 cm⁻¹ and nine tenths below 381, and the lowest three branches carry 63%. With tunnelling, the conductivity within such a grain is 0.73 W/(m K) along a, 0.70 along b and 1.34 along c. Tunnelling isn't calculated again for the mean values without four-phonon scattering and with one isotope of each element, but is held at 0.35 W/(m K).", "By the fitted force constants, the lowest optical mode at Γ is 76 cm⁻¹, with 52% of its kinetic energy on K, 25% on Pb and 23% on O (14% on O2); and the lowest mode of the waves that double the cell, at the zone-boundary point q = (1, 0, 0), is 40 cm⁻¹, with 43% of its kinetic energy on O (43% on O2), 32% on K and 25% on Pb. Under 40 cm⁻¹ the fit can be off by tens of cm⁻¹, and can hide a weak instability. A mode can be low because its atoms are heavy, so these shares needn't show which atom is held most loosely.", "At 600 K its phonons are strongly damped. Heat then also shifts their frequencies, which is left out, and can change the value by a third or more.", "A separate calculation of its harmonic spectrum, by frozen waves, found no imaginary mode at its own wavevectors.", "The remaining notes are on the crystal's structure and ground state.", "The crystal lies 29 meV per atom above another structure of this formula, a measured one (COD 1527292) in space group P6_3/mcm."]}, "run_times": {"this_property": ["Drawing of randomly displaced supercells: 2 s on 4 vCPUs (Intel Xeon).", "r²SCAN single point, 122 runs: from 10 s (36 atoms, 2×2×2 k-mesh) to 2.3 min (60 atoms, 6 k-points) on 4 vCPUs, summing to 68 min.", "r²SCAN DFPT permittivity and Born charges with their ground state (12 atoms, 72 k-points, further k-points of its own for the field's response): 38 s on 4 vCPUs (Intel Xeon Platinum 8488C).", "phono3py and FourPhonon, phonon Boltzmann transport with three-phonon scattering and randomly sampled four-phonon processes, after a fit of force constants to given forces (12 atoms, 810 three-phonon q-points): 3.9 min on 16 vCPUs (AMD EPYC).", "Together these used 5.6 vCPU-hours."]}}